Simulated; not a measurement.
{"formula": "HfZrZn", "space_group": "Fmmm", "property": "Bader charges", "method": {"name": "r²SCAN, with Bader's analysis of the density", "program": "our DFT code", "known_error": "In our tests on over 100 crystals, our DFT code's and VASP's mean charges of an element differed by 0.01 e in the median, and by about 0.3 e at most, in perchlorates, where our DFT code's match a calculation with all the electrons."}, "notes": ["A Bader charge is not an oxidation state: in a salt it's usually smaller, and in an alloy it also counts how the atoms share the space.", "Our own script averages the atoms' charges, and gives any maximum of the density on a bond between two like atoms of a non-metal or metalloid to those atoms.", "Electrons between the atoms, as in an electride, count as an atom's unless the density has a maximum there.", "The values leave out spin–orbit coupling."], "structure": {"cell": {"a": 4.854, "b": 9.811, "c": 9.879}, "sites": [["Hf", "8i", 0, 0, 0.1519], ["Zr", "8h", 0, 0.3491, 0], ["Zn", "8f", 0.25, 0.25, 0.25]], "relaxed_in": "r²SCAN", "starting_structure": "a calculated one from the Alexandria database"}, "values": {"mean_charges_e": {"Hf": 0.42, "Zr": 0.79, "Zn": -1.21}, "mean_basin_volumes_Å3": {"Hf": 20.9, "Zr": 18.6, "Zn": 19.4}}, "ground_state": {"method": "r²SCAN", "program": "our DFT code", "energy_above_hull_meV_per_atom": 35, "magnetic_order": "none"}, "run_times": {"this_property": ["Our DFT code, r²SCAN single point with Bader charges (6 atoms, 768 k-points): 58 s on 4 vCPUs (Intel Xeon)."]}}